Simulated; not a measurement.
{"formula": "Rb6PbBr8", "space_group": "R-3", "property": "band gap", "method": {"name": "HSE06, without phonons or spin–orbit coupling, but for the values that name the coupling", "program": "dft", "known_error": "In our tests on ten halides of Tl or Pb, HSE06 without spin–orbit coupling missed the measured gap by 0.3 eV on average, either way."}, "notes": ["HSE06's band edges were sought on its k-mesh, at points where the ground state's bands lie at or near their edges, and where its own levels pointed to a narrower gap. So a place that symmetry doesn't fix is usually taken from those bands, and is only rough.", "The change that spin–orbit coupling makes to the gap is from HSE06 made self-consistent with it.", "In our tests on five halides of Tl or Pb, HSE06's gap with the coupling was 0.4 to 1.0 eV narrower than the measured one.", "Coordinates of k are in the reciprocal axes of the conventional cell."], "values": {"band_gap_eV": 4.93, "gap_type": "indirect", "valence_top_at": "zone-boundary point k = (0, 0, 1.5)", "conduction_bottom_at": "zone-boundary point k = (0.5, 0, 0.5)", "least_direct_gap_eV": 4.99, "least_direct_gap_at": "near k = (0.35, 0.1, 0.37)", "band_gap_with_spin_orbit_eV": 4.1, "least_direct_gap_with_spin_orbit_eV": 4.16}, "structure": {"cell": {"a": 9.961, "c": 20.009}, "sites": [["Rb", "18f", 0.0154, 0.403, 0.9208], ["Pb", "3a", 0, 0, 0], ["Br", "6c", 0, 0, 0.3415], ["Br", "18f", 0.0084, 0.2547, 0.086]], "relaxed_in": "r²SCAN+rVV10", "starting_structure": "a calculated one from the Alexandria database"}, "ground_state": {"method": "r²SCAN+rVV10", "program": "dft", "energy_above_hull_meV_per_atom": 22, "band_gap_eV": 4.43, "band_gap_with_spin_orbit_eV": 3.61, "magnetic_order": "none"}, "run_times": {"this_property": ["HSE06 single point with band energies, 2 runs (15 atoms): 13 s (9 k-points, bands at 5 k-points) and 19 s (16 k-points, bands at 3 k-points) on 16 vCPUs (AMD EPYC).", "HSE06+SOC single point with band energies (15 atoms, 9 k-points, bands at 5 k-points): 65 s on 32 vCPUs (AMD EPYC).", "Together these used 43 vCPU-minutes."]}}